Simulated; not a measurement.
{"series": "On surfaces of ZrF₄, a metal atom takes 1 Cl in exchange for the surface's halide", "what_changes": "the face or the site", "about": "These values are gathered from the members' own records, and the series may have further members that aren't given here. A pair of members is compared in the methods that have both. The methods disagree on it if two put it in opposite orders, each by more than any stated margin, and it's otherwise too close to tell if one is within that margin. Signs are counted likewise. A percentage is null where the mean size is within the margin. Agreement between methods doesn't show that they're right.", "quantities": [{"quantity": "the energy to take up the last ligand from its acid, in eV", "methods_and_checks": ["A model of a step in thermal atomic layer etching. Materials and reagents are varied systematically, so this pair needn't be a known or workable etch. Each value is the energy of its equation's right side less the left, so a large positive one is a very unfavourable step. What isn't in square brackets is a gas. Each gas is the one written molecule, though some would condense or form dimers, as those of Al and Ga do strongly. Plane-wave PAW DFT, with no zero-point terms. Learned potentials proposed the structures, r²SCAN+rVV10 converged them, and any other method is a single point on those. RPBE has no dispersion term, so can put a state that dispersion binds, as it does a large adsorbed molecule, far too high. This sort missed our check against the temperatures at which chlorosilanes and TiCl₄ begin to etch fluoride powders, which tests only an order. Over 17 cases, the energy of an atom's whole removal from one flat face in r²SCAN+rVV10 put 28 of 38 like pairs (74%) in the measured order, where the mark was 75% and chance gives 50%. Those cases rest on seven slabs, and no other ligand or sort of surface was tested. With two or more ligands on the atom, one search alone can miss a far lower form. "], "members": [{"member": "amorphous ZrF₄", "note": "[surface] + HCl → [Zr with 1 Cl] + HF. Its own record lists a doubt.", "r²SCAN+rVV10": 0.26, "HSE06-D3(BJ)": 0.18, "rev-vdW-DF2": 0.28, "RPBE": 0.34, "ωB97M-V": 0.28}, {"member": "β-ZrF₄(-111)", "note": "[surface] + HCl → [Zr with 1 Cl] + HF.", "r²SCAN+rVV10": 0.27, "HSE06-D3(BJ)": 0.19, "rev-vdW-DF2": 0.29, "RPBE": 0.35, "ωB97M-V": 0.3}, {"member": "β-ZrF₄(100)", "note": "[surface] + HCl → [Zr with 1 Cl] + HF.", "r²SCAN+rVV10": 0.26, "HSE06-D3(BJ)": 0.18, "rev-vdW-DF2": 0.27, "RPBE": 0.38, "ωB97M-V": 0.27}, {"member": "β-ZrF₄(100) with one added ZrF₄ unit", "note": "[surface] + HCl → [Zr with 1 Cl] + HF. It starts from a rebuilt surface, 0.06 eV below the prepared one in r²SCAN+rVV10, in which the Zr atom has 6 F as neighbours. HSE06-D3(BJ), rev-vdW-DF2 and above all RPBE put the prepared surface below the rebuilt one, which shifts their values wherever only one side is rebuilt.", "r²SCAN+rVV10": 0.25, "HSE06-D3(BJ)": 0.18, "rev-vdW-DF2": 0.28, "RPBE": 0.33, "ωB97M-V": 0.28}], "agreement": {"margin": 0.03, "all methods but RPBE": {"on_each_member's_sign": {"agree": 4, "disagree": 0}, "on_each_pair's_order": {"agree": 0, "disagree": 0, "too_close_to_tell": 6}}, "all methods": {"on_each_member's_sign": {"agree": 4, "disagree": 0}, "on_each_pair's_order": {"agree": 0, "disagree": 0, "too_close_to_tell": 6}}, "HSE06-D3(BJ) against r²SCAN+rVV10": {"on_each_member's_sign": {"agree": 4, "disagree": 0}, "on_each_pair's_order": {"agree": 0, "disagree": 0, "too_close_to_tell": 6}, "mean_difference": -0.0775, "mean_absolute_difference_as_percent_of_the_mean_size": 29.8, "mean_absolute_difference_in_changes_between_members_as_percent_of_their_mean_size": null}, "rev-vdW-DF2 against r²SCAN+rVV10": {"on_each_member's_sign": {"agree": 4, "disagree": 0}, "on_each_pair's_order": {"agree": 0, "disagree": 0, "too_close_to_tell": 6}, "mean_difference": 0.02, "mean_absolute_difference_as_percent_of_the_mean_size": 7.7, "mean_absolute_difference_in_changes_between_members_as_percent_of_their_mean_size": null}, "ωB97M-V against r²SCAN+rVV10": {"on_each_member's_sign": {"agree": 4, "disagree": 0}, "on_each_pair's_order": {"agree": 0, "disagree": 0, "too_close_to_tell": 6}, "mean_difference": 0.0225, "mean_absolute_difference_as_percent_of_the_mean_size": 8.7, "mean_absolute_difference_in_changes_between_members_as_percent_of_their_mean_size": null}, "RPBE against r²SCAN+rVV10": {"on_each_member's_sign": {"agree": 4, "disagree": 0}, "on_each_pair's_order": {"agree": 0, "disagree": 0, "too_close_to_tell": 6}, "mean_difference": 0.09, "mean_absolute_difference_as_percent_of_the_mean_size": 34.6, "mean_absolute_difference_in_changes_between_members_as_percent_of_their_mean_size": null}}}, {"quantity": "the energy for the atom to leave with its ligands, in eV", "methods_and_checks": ["A model of a step in thermal atomic layer etching. Materials and reagents are varied systematically, so this pair needn't be a known or workable etch. Each value is the energy of its equation's right side less the left, so a large positive one is a very unfavourable step. What isn't in square brackets is a gas. Each gas is the one written molecule, though some would condense or form dimers, as those of Al and Ga do strongly. Plane-wave PAW DFT, with no zero-point terms. Learned potentials proposed the structures, r²SCAN+rVV10 converged them, and any other method is a single point on those. RPBE has no dispersion term, so can put a state that dispersion binds, as it does a large adsorbed molecule, far too high. This sort missed our check against the temperatures at which chlorosilanes and TiCl₄ begin to etch fluoride powders, which tests only an order. Over 17 cases, the energy of an atom's whole removal from one flat face in r²SCAN+rVV10 put 28 of 38 like pairs (74%) in the measured order, where the mark was 75% and chance gives 50%. Those cases rest on seven slabs, and no other ligand or sort of surface was tested. With two or more ligands on the atom, one search alone can miss a far lower form. "], "members": [{"member": "amorphous ZrF₄", "note": "[Zr with 1 Cl] → [vacancy] + ZrF₃Cl. Its own record lists a doubt.", "r²SCAN+rVV10": 2.91, "HSE06-D3(BJ)": 2.7, "rev-vdW-DF2": 2.34, "ωB97M-V": 2.91}, {"member": "β-ZrF₄(-111)", "note": "[Zr with 1 Cl] → [vacancy] + ZrF₃Cl.", "r²SCAN+rVV10": 2.67, "HSE06-D3(BJ)": 2.37, "rev-vdW-DF2": 1.96, "RPBE": 0.4, "ωB97M-V": 2.66}, {"member": "β-ZrF₄(100)", "note": "[Zr with 1 Cl] → [vacancy] + ZrF₃Cl.", "r²SCAN+rVV10": 3.39, "HSE06-D3(BJ)": 3.07, "rev-vdW-DF2": 2.52, "RPBE": 0.5, "ωB97M-V": 3.43}, {"member": "β-ZrF₄(100) with one added ZrF₄ unit", "note": "[Zr with 1 Cl] → [vacancy] + ZrF₃Cl. It starts from a rebuilt surface, 0.06 eV below the prepared one in r²SCAN+rVV10, in which the Zr atom has 6 F as neighbours. HSE06-D3(BJ), rev-vdW-DF2 and above all RPBE put the prepared surface below the rebuilt one, which shifts their values wherever only one side is rebuilt.", "r²SCAN+rVV10": 2.04, "HSE06-D3(BJ)": 1.5, "rev-vdW-DF2": 1.16, "ωB97M-V": 2.05}]}, {"quantity": "the energy of the whole removal from this site, in eV", "methods_and_checks": ["A model of a step in thermal atomic layer etching. Materials and reagents are varied systematically, so this pair needn't be a known or workable etch. Each value is the energy of its equation's right side less the left, so a large positive one is a very unfavourable step. What isn't in square brackets is a gas. Each gas is the one written molecule, though some would condense or form dimers, as those of Al and Ga do strongly. Plane-wave PAW DFT, with no zero-point terms. Learned potentials proposed the structures, r²SCAN+rVV10 converged them, and any other method is a single point on those. RPBE has no dispersion term, so can put a state that dispersion binds, as it does a large adsorbed molecule, far too high. This sort missed our check against the temperatures at which chlorosilanes and TiCl₄ begin to etch fluoride powders, which tests only an order. Over 17 cases, the energy of an atom's whole removal from one flat face in r²SCAN+rVV10 put 28 of 38 like pairs (74%) in the measured order, where the mark was 75% and chance gives 50%. Those cases rest on seven slabs, and no other ligand or sort of surface was tested. With two or more ligands on the atom, one search alone can miss a far lower form. "], "members": [{"member": "amorphous ZrF₄", "note": "[surface] + HCl → [vacancy] + ZrF₃Cl + HF. Its own record lists a doubt.", "r²SCAN+rVV10": 3.17, "HSE06-D3(BJ)": 2.88, "rev-vdW-DF2": 2.62, "ωB97M-V": 3.19}, {"member": "β-ZrF₄(-111)", "note": "[surface] + HCl → [vacancy] + ZrF₃Cl + HF.", "r²SCAN+rVV10": 2.94, "HSE06-D3(BJ)": 2.56, "rev-vdW-DF2": 2.25, "RPBE": 0.76, "ωB97M-V": 2.96}, {"member": "β-ZrF₄(100)", "note": "[surface] + HCl → [vacancy] + ZrF₃Cl + HF.", "r²SCAN+rVV10": 3.64, "HSE06-D3(BJ)": 3.24, "rev-vdW-DF2": 2.79, "RPBE": 0.88, "ωB97M-V": 3.71}, {"member": "β-ZrF₄(100) with one added ZrF₄ unit", "note": "[surface] + HCl → [vacancy] + ZrF₃Cl + HF. It starts from a rebuilt surface, 0.06 eV below the prepared one in r²SCAN+rVV10, in which the Zr atom has 6 F as neighbours. HSE06-D3(BJ), rev-vdW-DF2 and above all RPBE put the prepared surface below the rebuilt one, which shifts their values wherever only one side is rebuilt.", "r²SCAN+rVV10": 2.29, "HSE06-D3(BJ)": 1.68, "rev-vdW-DF2": 1.44, "ωB97M-V": 2.33}]}, {"quantity": "the energy to take up the last ligand from another reagent, in eV", "methods_and_checks": ["A model of a step in thermal atomic layer etching. Materials and reagents are varied systematically, so this pair needn't be a known or workable etch. Each value is the energy of its equation's right side less the left, so a large positive one is a very unfavourable step. What isn't in square brackets is a gas. Each gas is the one written molecule, though some would condense or form dimers, as those of Al and Ga do strongly. Plane-wave PAW DFT, with no zero-point terms. Learned potentials proposed the structures, r²SCAN+rVV10 converged them, and any other method is a single point on those. RPBE has no dispersion term, so can put a state that dispersion binds, as it does a large adsorbed molecule, far too high. This sort missed our check against the temperatures at which chlorosilanes and TiCl₄ begin to etch fluoride powders, which tests only an order. Over 17 cases, the energy of an atom's whole removal from one flat face in r²SCAN+rVV10 put 28 of 38 like pairs (74%) in the measured order, where the mark was 75% and chance gives 50%. Those cases rest on seven slabs, and no other ligand or sort of surface was tested. With two or more ligands on the atom, one search alone can miss a far lower form. "], "members": [{"member": "amorphous ZrF₄", "note": "[surface] + SiCl₄ → [Zr with 1 Cl] + SiFCl₃. Its own record lists a doubt.", "r²SCAN+rVV10": -0.29, "HSE06-D3(BJ)": -0.25, "rev-vdW-DF2": -0.2, "RPBE": -0.12, "ωB97M-V": -0.24}, {"member": "β-ZrF₄(-111)", "note": "[surface] + SiCl₄ → [Zr with 1 Cl] + SiFCl₃.", "r²SCAN+rVV10": -0.27, "HSE06-D3(BJ)": -0.24, "rev-vdW-DF2": -0.19, "RPBE": -0.11, "ωB97M-V": -0.23}, {"member": "β-ZrF₄(100)", "note": "[surface] + SiCl₄ → [Zr with 1 Cl] + SiFCl₃.", "r²SCAN+rVV10": -0.29, "HSE06-D3(BJ)": -0.26, "rev-vdW-DF2": -0.21, "RPBE": -0.08, "ωB97M-V": -0.25}, {"member": "β-ZrF₄(100) with one added ZrF₄ unit", "note": "[surface] + SiCl₄ → [Zr with 1 Cl] + SiFCl₃. It starts from a rebuilt surface, 0.06 eV below the prepared one in r²SCAN+rVV10, in which the Zr atom has 6 F as neighbours. HSE06-D3(BJ), rev-vdW-DF2 and above all RPBE put the prepared surface below the rebuilt one, which shifts their values wherever only one side is rebuilt.", "r²SCAN+rVV10": -0.29, "HSE06-D3(BJ)": -0.25, "rev-vdW-DF2": -0.2, "RPBE": -0.14, "ωB97M-V": -0.24}], "agreement": {"margin": 0.03, "all methods but RPBE": {"on_each_member's_sign": {"agree": 4, "disagree": 0}, "on_each_pair's_order": {"agree": 0, "disagree": 0, "too_close_to_tell": 6}}, "all methods": {"on_each_member's_sign": {"agree": 4, "disagree": 0}, "on_each_pair's_order": {"agree": 0, "disagree": 0, "too_close_to_tell": 6}}, "HSE06-D3(BJ) against r²SCAN+rVV10": {"on_each_member's_sign": {"agree": 4, "disagree": 0}, "on_each_pair's_order": {"agree": 0, "disagree": 0, "too_close_to_tell": 6}, "mean_difference": 0.035, "mean_absolute_difference_as_percent_of_the_mean_size": 12.3, "mean_absolute_difference_in_changes_between_members_as_percent_of_their_mean_size": null}, "rev-vdW-DF2 against r²SCAN+rVV10": {"on_each_member's_sign": {"agree": 4, "disagree": 0}, "on_each_pair's_order": {"agree": 0, "disagree": 0, "too_close_to_tell": 6}, "mean_difference": 0.085, "mean_absolute_difference_as_percent_of_the_mean_size": 29.8, "mean_absolute_difference_in_changes_between_members_as_percent_of_their_mean_size": null}, "ωB97M-V against r²SCAN+rVV10": {"on_each_member's_sign": {"agree": 4, "disagree": 0}, "on_each_pair's_order": {"agree": 0, "disagree": 0, "too_close_to_tell": 6}, "mean_difference": 0.045, "mean_absolute_difference_as_percent_of_the_mean_size": 15.8, "mean_absolute_difference_in_changes_between_members_as_percent_of_their_mean_size": null}, "RPBE against r²SCAN+rVV10": {"on_each_member's_sign": {"agree": 4, "disagree": 0}, "on_each_pair's_order": {"agree": 0, "disagree": 0, "too_close_to_tell": 6}, "mean_difference": 0.172, "mean_absolute_difference_as_percent_of_the_mean_size": 60.5, "mean_absolute_difference_in_changes_between_members_as_percent_of_their_mean_size": null}}}, {"quantity": "the energy of the whole removal from this site by that reagent, in eV", "methods_and_checks": ["A model of a step in thermal atomic layer etching. Materials and reagents are varied systematically, so this pair needn't be a known or workable etch. Each value is the energy of its equation's right side less the left, so a large positive one is a very unfavourable step. What isn't in square brackets is a gas. Each gas is the one written molecule, though some would condense or form dimers, as those of Al and Ga do strongly. Plane-wave PAW DFT, with no zero-point terms. Learned potentials proposed the structures, r²SCAN+rVV10 converged them, and any other method is a single point on those. RPBE has no dispersion term, so can put a state that dispersion binds, as it does a large adsorbed molecule, far too high. This sort missed our check against the temperatures at which chlorosilanes and TiCl₄ begin to etch fluoride powders, which tests only an order. Over 17 cases, the energy of an atom's whole removal from one flat face in r²SCAN+rVV10 put 28 of 38 like pairs (74%) in the measured order, where the mark was 75% and chance gives 50%. Those cases rest on seven slabs, and no other ligand or sort of surface was tested. With two or more ligands on the atom, one search alone can miss a far lower form. "], "members": [{"member": "amorphous ZrF₄", "note": "[surface] + SiCl₄ → [vacancy] + ZrF₃Cl + SiFCl₃. Its own record lists a doubt.", "r²SCAN+rVV10": 2.63, "HSE06-D3(BJ)": 2.44, "rev-vdW-DF2": 2.14, "ωB97M-V": 2.67}, {"member": "β-ZrF₄(-111)", "note": "[surface] + SiCl₄ → [vacancy] + ZrF₃Cl + SiFCl₃.", "r²SCAN+rVV10": 2.4, "HSE06-D3(BJ)": 2.13, "rev-vdW-DF2": 1.77, "RPBE": 0.3, "ωB97M-V": 2.44}, {"member": "β-ZrF₄(100)", "note": "[surface] + SiCl₄ → [vacancy] + ZrF₃Cl + SiFCl₃.", "r²SCAN+rVV10": 3.1, "HSE06-D3(BJ)": 2.81, "rev-vdW-DF2": 2.31, "RPBE": 0.42, "ωB97M-V": 3.18}, {"member": "β-ZrF₄(100) with one added ZrF₄ unit", "note": "[surface] + SiCl₄ → [vacancy] + ZrF₃Cl + SiFCl₃. It starts from a rebuilt surface, 0.06 eV below the prepared one in r²SCAN+rVV10, in which the Zr atom has 6 F as neighbours. HSE06-D3(BJ), rev-vdW-DF2 and above all RPBE put the prepared surface below the rebuilt one, which shifts their values wherever only one side is rebuilt.", "r²SCAN+rVV10": 1.75, "HSE06-D3(BJ)": 1.25, "ωB97M-V": 1.81}]}]}